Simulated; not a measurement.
{"formula": "TiAl3", "space_group": "I4/mmm", "property": "relaxed structure and ground state", "method": {"name": "SCAN", "program": "VASP 6.6.1", "in_general": "The crystal is relaxed with density functional theory in VASP, a plane-wave PAW code, using SCAN, a meta-GGA functional, with spin. DFT starts from a learned potential's guess (PET-MAD or PET-OMat) where that lies near the starting structure, and from the starting structure too where the guess goes far. A few collinear magnetic orders are tried wherever a moment survives, and the relaxation keeps the starting symmetry unless such an order lowers it. All this is at 0 K, for perfectly ordered crystals, without zero-point energy, spin–orbit coupling, a Hubbard U or long-range dispersion forces. VASP gives the energies, forces and stresses, and our own optimiser moves the atoms and the cell, with the stress corrected for the finite cutoff."}, "structure": {"cell": {"a": 3.819, "c": 8.562}, "sites": [["Ti", "2a", 0, 0, 0], ["Al", "2b", 0, 0, 0.5], ["Al", "4d", 0, 0.5, 0.25]], "relaxed_in": "SCAN", "starting_structure": "a calculated one from the Materials Project", "before_relaxation": {"space_group": "I4/mmm", "cell": {"a": 3.822, "c": 8.561}, "sites": [["Ti", "2a", 0, 0, 0], ["Al", "2b", 0, 0, 0.5], ["Al", "4d", 0, 0.5, 0.25]]}}, "values": {"volume_Å3_per_atom": 15.61, "density_g_per_cm3": 3.42, "formation_energy_eV_per_atom": -0.414, "band_gap_eV": 0.0, "magnetic_order": "none"}, "notes_on_the_results": {"notes": ["Relaxed TiAl₃: space group I4/mmm, 4 atoms in the primitive cell, 15.61 Å³ per atom, 3.42 g/cm³", "Neighbours: Ti has 12 Al (4 at 2.70 and 8 at 2.87 Å) [cuboctahedron]. Al1 has 4 Ti at 2.70 Å and 8 Al at 2.87 Å [cuboctahedron]. Al2 has 8 Al (4 at 2.70 and 4 at 2.87 Å) and 4 Ti at 2.87 Å [cuboctahedron]. The shortest Ti–Ti distance is 3.82 Å.", "Formation energy: −0.414 eV per atom, from ω-Ti (space group P6/mmm, ferrimagnetic in SCAN, unlike the real metal; SCAN puts this form 27 meV per atom lower than hcp Ti) and fcc Al (space group Fm-3m).", "Magnetism: no moments survive from a start with parallel spins.", "Band gap (SCAN): none, so it is a metal. The density of states at the Fermi level, averaged over about 0.1 eV, is 0.41 per eV per atom."]}, "run_times": {"this_calculation": ["VASP, SCAN single point (4 atoms, 75 k-points, spin-polarised, light settings): 39 s on 4 vCPUs (AMD EPYC).", "The learned potential PET-OMat, finite-difference Hessian to precondition DFT's relaxation, 2 runs (4 atoms): 8 to 9 s each on 4 vCPUs (Intel Xeon).", "VASP, SCAN relaxation (4 atoms, 400 k-points, 3 steps): 89 s on 4 vCPUs (AMD EPYC).", "VASP, SCAN relaxation (4 atoms, 2,025 k-points, 3 steps): 3.0 min on 16 vCPUs (AMD EPYC).", "VASP, SCAN single point with band energies (4 atoms, 800 k-points, bands at 153 k-points): 2.4 min on 4 vCPUs (AMD EPYC).", "Together these used 67 vCPU-minutes."]}}